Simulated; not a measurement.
{"formula": "Mg2Cu3Ga2", "space_group": "C2/m", "property": "Bader charges", "method": {"name": "r²SCAN, with Bader's analysis of the density", "program": "our DFT code", "known_error": "In our tests on over 100 crystals, our DFT code's and VASP's mean charges of an element differed by 0.01 e in the median, and by about 0.3 e at most, in perchlorates, where our DFT code's match a calculation with all the electrons."}, "notes": ["Sites are numbered by element in the order of the structure's list, and are given only where an element's atoms differ by 0.05 e or more.", "A Bader charge is not an oxidation state: in a salt it's usually smaller, and in an alloy it also counts how the atoms share the space.", "Our own script averages the atoms' charges, and gives any maximum of the density on a bond between two like atoms of a non-metal or metalloid to those atoms.", "Electrons between the atoms, as in an electride, count as an atom's unless the density has a maximum there."], "values": {"mean_charges_e": {"Mg": 1.59, "Cu": -0.59, "Ga": -0.7}, "charges_of_unlike_sites_e": {"Cu1": -0.44, "Cu2": -0.66}, "mean_basin_volumes_Å3": {"Mg": 6.3, "Cu": 17.5, "Ga": 21.2}}, "structure": {"cell": {"a": 9.215, "b": 4.062, "c": 6.255, "beta": 113.26}, "sites": [["Mg", "4i", 0.3542, 0, 0.2543], ["Cu", "2a", 0, 0, 0], ["Cu", "4i", 0.1151, 0, 0.4316], ["Ga", "4i", 0.363, 0, 0.7878]], "relaxed_in": "r²SCAN", "starting_structure": "a calculated one from the Alexandria database"}, "ground_state": {"method": "r²SCAN", "program": "our DFT code", "energy_above_hull_meV_per_atom": 80, "magnetic_order": "none"}, "run_times": {"this_property": ["Our DFT code, r²SCAN single point with Bader charges (7 atoms, 864 k-points): 36 s on 16 vCPUs (AMD EPYC)."]}}